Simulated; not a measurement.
{"formula": "HoMnO3", "space_group": "Pnma", "property": "Bader charges", "method": {"name": "r²SCAN+U (U = 1.7 eV on Mn), with Bader's analysis of the density", "program": "our DFT code", "known_error": "In our tests on ten compounds of lanthanides with 4f in the core, our DFT code's charge on the lanthanide was 0.03 to 0.08 e higher than VASP's, and no other element's differed by more."}, "notes": ["A Bader charge is not an oxidation state: in a salt it's usually smaller, and in an alloy it also counts how the atoms share the space.", "Our own script averages the atoms' charges, and gives any maximum of the density on a bond between two like atoms of a non-metal or metalloid to those atoms.", "The remaining notes are on the crystal's structure and ground state.", "A real form can lie above another if it is made at high pressure or temperature. DFT can also misrank two forms, as r²SCAN puts rutile above anatase, and hcp Co above bcc.", "Ho is calculated as trivalent, with its 4f electrons held in the core, so their moment and levels are left out. Its PAW file is pslibrary's, regenerated with an added f projector that was set by agreement with VASP.", "In our tests on oxides, the gap in r²SCAN with a U missed measured ones by 0.5 eV on average, and was about as often too wide as too narrow.", "r²SCAN+U can choose the wrong magnetic order, or give one to a crystal that really has none."], "structure": {"cell": {"a": 5.815, "b": 7.357, "c": 5.244}, "sites": [["Ho", "4c", 0.0848, 0.25, 0.4811], ["Mn", "4a", 0, 0, 0], ["O", "4c", 0.4588, 0.25, 0.6182], ["O", "8d", 0.1725, 0.5558, 0.7001]], "relaxed_in": "r²SCAN+U (U = 1.7 eV on Mn)", "starting_structure": "a calculated one from the Materials Project"}, "values": {"mean_charges_e": {"Ho": 2.2, "Mn": 1.8, "O": -1.33}, "mean_basin_volumes_Å3": {"Ho": 12.5, "Mn": 7.7, "O": 12.0}}, "ground_state": {"method": "r²SCAN+U", "program": "our DFT code", "energy_above_hull_meV_per_atom": 13, "magnetic_order_without_4f_moments": "ferromagnetic"}, "notes_on_the_results": {"notes": ["The remaining notes are on the crystal's structure and ground state.", "The crystal lies 13 meV per atom above another structure of this formula, a measured one (COD 4002323) in space group P6_3cm.", "The gap depends on the magnetic order: on the k-points of the final runs in r²SCAN+U, an order with opposed spins at +4.0 meV per Mn has a gap about 0.8 eV wider than the given order's."]}, "run_times": {"this_property": ["Our DFT code, r²SCAN+U single point with Bader charges (20 atoms, 192 k-points, spin-polarised): 27 s on 16 vCPUs (AMD EPYC)."]}}